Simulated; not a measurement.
{"formula": "Ga4SnO7", "space_group": "Pmn2_1", "property": "point defect", "of": {"defect": "Cl on O's site", "site": ["O", "4b", 0.1425, 0.1784, 0.651]}, "method": {"name": "r²SCAN supercell at one k-point, searched from several starting structures in PBEsol, relaxed in VASP, given its energies by single points in our DFT code, corrected for its size, and set against HSE06's band edges", "program": "VASP 6.6.1 for the supercells' structures, with our DFT code for their energies, our DFT code for the band edges and the permittivity, and pydefect 0.10.1 for the correction", "known_error": "Twenty donors' levels were 0.15 eV from measured ones on average, but the seven deeper than 0.1 eV were 0.4 off and the worst 1.4; formation energies were 0.5 eV off for Schottky and Frenkel pairs, nearly all in halides, and a like calculation of neutral oxygen vacancies was 0.8 eV off. All those tests but the oxygen vacancies' had VASP's energies for the supercells, and not our DFT code's. The cells weren't relaxed again in our DFT code, which would usually change the energies only slightly."}, "notes": ["The remaining notes are on the crystal's structure and ground state.", "The gap in r²SCAN is typically 20 to 30% too narrow, by our tests."], "caution": "Some of these results are doubtful; see the notes after them.", "structure": {"cell": {"a": 12.953, "b": 5.329, "c": 5.065}, "sites": [["Ga", "4b", 0.1195, 0.1704, 0], ["Ga", "4b", 0.2441, 0.681, 0.0185], ["Sn", "2a", 0, 0.6689, 0.3467], ["O", "2a", 0, 0.329, 0.1061], ["O", "4b", 0.1188, 0.8344, 0.0965], ["O", "4b", 0.1425, 0.1784, 0.651], ["O", "4b", 0.2253, 0.3591, 0.1608]], "relaxed_in": "r²SCAN", "starting_structure": "a calculated one from the Alexandria database"}, "values": {"host_band_gap_eV": 3.9, "stable_charges": [1, -1], "transition_levels": [{"charges": "+1/-1", "above_valence_band_eV": 3.02, "below_conduction_band_eV": 0.88}], "formation_energy_with_fermi_level_at_valence_band_top_eV": {"+1": -1.86, "-1": 4.18}, "formation_energy_with_fermi_level_in_mid_gap_eV": 0.09, "growth_for_these_energies": {"favours_the_defect": "most", "chemical_potentials_from_elements_at_0_K_eV": {"Cl": -1.71, "O": -2.8}, "in_equilibrium_with": ["the phases into which the crystal would decompose, in its place", "solid SnO₂ from the Materials Project", "solid SnCl₂ from the Materials Project"]}}, "ground_state": {"method": "r²SCAN", "program": "our DFT code", "energy_above_hull_meV_per_atom": 95, "magnetic_order": "none"}, "notes_on_the_results": {"notes": ["Charges from +1 to −1 were calculated, in a supercell of 96 atoms whose images lie 10.7 Å apart. There, at one mean-value k-point, away from Γ, VASP relaxed 14 defect structures with PBEsol, and then, with r²SCAN, the best at each charge that the defect held. A relaxation stops, often at its first step in the second functional, once it is predicted to gain under 4 meV more in the first or 8 meV in the second, and that gain is counted. One that runs out of steps may have up to 50 meV left. The size correction (after Kumagai and Oba) uses a static permittivity of 6.7 to 10.3 by axis. Of three sites it is on the one that is lowest at a charge of +1, by 0.94 and 1.96 eV in PBEsol. Its other charges were started only there, and on another site its levels may differ. Of the four sites that O has, only three were calculated.", "Aligned by the mean electrostatic potential, HSE06's valence-band top lies 0.45 eV below r²SCAN's, and its conduction-band bottom 0.35 eV above r²SCAN's, whose gap is 3.09 eV with the supercell's settings. These values leave out spin–orbit coupling, which hardly changes the ground state's gap. Unless it is said below, a deep level stays put while those edges move, so its depth changes by that edge's shift.", "The formation energies and levels are from single points in our DFT code with r²SCAN, at the same k-point, on the structures that VASP relaxed: the perfect cell's and the defect's at charges of +1 and −1, and also as the trapped electron distorts it. The elements' energies are our DFT code's too, as the chemical potentials are. The structures, the spins and the orbitals that decide which states count are VASP's. So are r²SCAN's own gap and band edges above.", "The level (+1/−1) takes more than one electron at once (negative U), and there the charge 0 lies 0.52 eV higher with its electron self-trapped (and its self-interaction taken out).", "At a charge of +1, it has 1 Ga at 2.18 Å, where O had 2 Ga at 1.79 Å (of which 1 Ga is now 3.01 Å away), and lies 0.3 Å off the site, and one Ga atom has moved 1.3 Å away from the defect's site. At a charge of −1, it has 2 Ga at 2.50 to 2.71 Å, 3 O at 2.81 to 2.90 Å and 2 Sn at 2.87 to 3.12 Å, where O had 2 Ga at 1.79 Å and 1 O at 3.06 Å (of which 1 Ga is now 3.42 Å away), and lies 2.1 Å off the site, and one O atom has moved 1.3 Å away from the defect's site.", "These energies put the crystal 95 meV per atom above its competing phases of other formulas, so it is taken as level with them, which narrows the chemical potentials' range or fixes them.", "These further numbers aren't settled. The distortion that traps the electron costs 1.40 eV, so that its light would peak at 2.14 eV.", "With the Fermi level at the valence-band top, the formation energy is 1.68 eV at a charge of 0. By these runs that charge is never stable.", "Cl₂ and O₂ are taken as no richer than at 1000 K and 1 bar, and all else is at 0 K. With the Fermi level less than 1.86 eV above the valence-band top its energy is below zero, so it would form until it had pushed the Fermi level back. No growth is in equilibrium with so unstable a crystal. Its own atoms' chemical potentials are on average 0.10 eV higher than those that are used, and one element's may be many times that, which would shift the formation energies, but not the levels. The supercell's shape and volume were held, and the strain around this Cl reaches its images, so the formation energies may be too high or too low.", "At a charge of −1 it has moved so far that it is really an interstitial beside a vacancy. Only the nearest neighbours are listed, so longer bonds may be left out. HSE06 often makes so wide a gap too narrow, by a few tenths of an eV or, in the widest, by over 2 eV, so levels may lie further from one edge or both than is given, and one just inside the true gap may be missed. The edges' error also passes into the formation energies of charged states, and of those with a shallow or localised carrier."]}, "run_times": {"this_property": ["Our DFT code, r²SCAN single point (24 atoms, 36 k-points): 19 s on 4 vCPUs (AMD EPYC).", "Our DFT code, HSE06 single point with band energies (24 atoms, 18 k-points, bands at 1 k-point): 94 s on 16 vCPUs (AMD EPYC).", "Our DFT code, r²SCAN single point with band energies (24 atoms, 64 k-points, bands at 4 k-points): 26 s on 4 vCPUs (AMD EPYC).", "Our DFT code, r²SCAN DFPT Γ-point phonons, permittivity and Born charges with their ground state (24 atoms, 36 k-points, further k-points of its own for the field's response): 2.2 min on 16 vCPUs (AMD EPYC).", "pydefect, finite-size charge corrections, 17 runs: 2 to 5 s each on 4 vCPUs, summing to 42 s.", "Our DFT code, r²SCAN single point, 4 runs (96 atoms, 1 k-point): from 26 s to 35 s (charged cell) on 4 vCPUs (Intel Xeon), summing to 2.1 min.", "Our DFT code, r²SCAN single point with band energies (24 atoms, 64 k-points, bands at 14 k-points): 39 s on 4 vCPUs (Intel Xeon).", "Its runs, timed or not, include those on the perfect crystal, and any on an element, but not those behind its hull of competing phases."]}}